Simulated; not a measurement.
{"formula": "Y9Al5S21", "space_group": "R3", "property": "effective masses", "method": {"name": "r²SCAN without spin–orbit coupling or phonons, as the bare bands' conductivity masses, averaged over each edge's carriers at 300 K", "program": "The DFT code and BoltzTraP2 26.3.1", "known_error": "In our tests against HSE06 with spin–orbit coupling, r²SCAN's mean masses were 8% off for the electrons of 12 semiconductors and 13% off for the holes of nine, which were mostly too light."}, "notes": ["A carrier's mass is the harmonic mean over directions.", "The distance to the next band is the least at one k-point, among the states within 0.1 eV of the edge.", "Spin–orbit coupling splits a degenerate valence top, and can make the holes' density-of-states mass lighter.", "The calculated cell is nearly 3 copies of a smaller one. That folds the bands, so the next band can be the same one, brought from another wavevector.", "The remaining notes are on the crystal's structure and ground state.", "The gap in r²SCAN is typically 20 to 30% too narrow, by our tests."], "values": {"electron_mass_mₑ": 1.9, "electron_masses_by_direction_mₑ": {"in the ab plane": 4.0, "along c": 0.93}, "electron_density_of_states_mass_mₑ": 2.5, "effective_density_of_conduction_states_at_300_K_per_cm3": 1e+20, "distance_to_the_next_conduction_band_eV": 0.02, "hole_mass_mₑ": 1.3, "hole_masses_by_direction_mₑ": {"in the ab plane": 1.1, "along c": 2.1}, "hole_density_of_states_mass_mₑ": 1.8, "effective_density_of_valence_states_at_300_K_per_cm3": 6.1e+19, "distance_to_the_next_valence_band_eV": 0.0}, "structure": {"cell": {"a": 16.695, "c": 18.307}, "sites": [["Y", "9b", 0.0202, 0.8254, 0], ["Y", "9b", 0.0244, 0.8196, 0.3226], ["Y", "9b", 0.0294, 0.826, 0.6604], ["Y", "9b", 0.1531, 0.4622, 0.4886], ["Y", "9b", 0.1565, 0.466, 0.8291], ["Y", "9b", 0.1611, 0.4689, 0.1654], ["Al", "3a", 0, 0, 0.212], ["Al", "3a", 0, 0, 0.3939], ["Al", "3a", 0, 0, 0.7108], ["Al", "3a", 0, 0, 0.8933], ["Al", "9b", 0.0014, 0.3383, 0.6864], ["Al", "9b", 0.0043, 0.6682, 0.5197], ["S", "9b", 0.0002, 0.3347, 0.8982], ["S", "9b", 0.001, 0.6689, 0.7315], ["S", "9b", 0.0103, 0.4598, 0.4033], ["S", "9b", 0.0105, 0.886, 0.4574], ["S", "9b", 0.0112, 0.8921, 0.7965], ["S", "9b", 0.0129, 0.8847, 0.1438], ["S", "9b", 0.0184, 0.4659, 0.74], ["S", "9b", 0.0238, 0.4625, 0.0708], ["S", "9b", 0.119, 0.0113, 0.2976], ["S", "9b", 0.1235, 0.0086, 0.9571], ["S", "9b", 0.1252, 0.7824, 0.9066], ["S", "9b", 0.1293, 0.0151, 0.6427], ["S", "9b", 0.1292, 0.7723, 0.2376], ["S", "9b", 0.1331, 0.7816, 0.5699]], "relaxed_in": "r²SCAN", "starting_structure": "a calculated one from the Materials Project"}, "ground_state": {"method": "r²SCAN", "program": "dft", "energy_above_hull_meV_per_atom": 7, "magnetic_order": "none"}, "notes_on_the_results": {"notes": ["Two bands meet at the valence top, to within 5 meV."]}, "run_times": {"this_property": ["r²SCAN single point with band energies, 7 runs (70 atoms, 2×2×2 k-mesh): from 21 s (bands at 1 k-point) to 16 min (bands at 320 k-points) on 16 vCPUs, summing to 41 min.", "BoltzTraP2, band interpolation and Boltzmann transport (70 atoms, 17 bands, 396 irreducible k-points): 11 s on 4 vCPUs (AMD EPYC).", "Together these used 11 vCPU-hours."]}}